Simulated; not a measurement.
{"series": "on bare monoclinic ZrO₂(-111): first HfL₄ dissociates at its bond to L; and in this step the fragment gives L to the face", "what_changes": "the ligand L", "about": "These values are gathered from the members' own records, and the series may have further members that aren't given here. A pair of members is compared in the methods that have both. The methods disagree on it if two put it in opposite orders, each by more than any stated margin, and it's otherwise too close to tell if one is within that margin. Signs are counted likewise. A percentage is null where the mean size is within the margin. Agreement between methods doesn't show that they're right.", "quantities": [{"quantity": "the barrier from the lowest earlier minimum on the surface to the saddle, in eV", "methods_and_checks": ["Plane-wave PAW DFT on slabs in the DFT code, with no zero-point terms. A learned potential proposed the structures, r²SCAN+rVV10 converged them, and any other method is a single point on those. This sort of step hasn't been checked against measurements. Where 17 of our saddles' energies from the gas were set against experiments, mostly for small molecules on silicon and metals, r²SCAN+rVV10 was off by 0.38 eV on average (70% of their mean size), and too low in 16. On the same structures the error was 0.30 eV (55%) in rev-vdW-DF2, 0.28 eV (51%) in RPBE. RPBE has no dispersion term, so can put a state that dispersion binds, as it does a large adsorbed molecule, far too high. The methods' agreement is therefore also counted without it."], "members": [{"member": "Cl", "r²SCAN+rVV10": 0.74, "HSE06-D3(BJ)": 0.76, "rev-vdW-DF2": 0.73, "RPBE": 0.8, "ωB97M-V": 0.76}, {"member": "NMe₂", "r²SCAN+rVV10": 1.5, "HSE06-D3(BJ)": 1.47, "rev-vdW-DF2": 1.5, "RPBE": 1.95, "ωB97M-V": 1.56}], "agreement": {"margin": 0.03, "all methods but RPBE": {"on_each_member's_sign": {"agree": 2, "disagree": 0}, "on_each_pair's_order": {"agree": 1, "disagree": 0}}, "all methods": {"on_each_member's_sign": {"agree": 2, "disagree": 0}, "on_each_pair's_order": {"agree": 1, "disagree": 0}}, "HSE06-D3(BJ) against r²SCAN+rVV10": {"on_each_member's_sign": {"agree": 2, "disagree": 0}, "on_each_pair's_order": {"agree": 1, "disagree": 0}, "mean_difference": -0.005, "mean_absolute_difference_as_percent_of_the_mean_size": 2.2, "mean_absolute_difference_in_changes_between_members_as_percent_of_their_mean_size": 6.6}, "rev-vdW-DF2 against r²SCAN+rVV10": {"on_each_member's_sign": {"agree": 2, "disagree": 0}, "on_each_pair's_order": {"agree": 1, "disagree": 0}, "mean_difference": -0.005, "mean_absolute_difference_as_percent_of_the_mean_size": 0.4, "mean_absolute_difference_in_changes_between_members_as_percent_of_their_mean_size": 1.3}, "ωB97M-V against r²SCAN+rVV10": {"on_each_member's_sign": {"agree": 2, "disagree": 0}, "on_each_pair's_order": {"agree": 1, "disagree": 0}, "mean_difference": 0.04, "mean_absolute_difference_as_percent_of_the_mean_size": 3.6, "mean_absolute_difference_in_changes_between_members_as_percent_of_their_mean_size": 5.3}, "RPBE against r²SCAN+rVV10": {"on_each_member's_sign": {"agree": 2, "disagree": 0}, "on_each_pair's_order": {"agree": 1, "disagree": 0}, "mean_difference": 0.255, "mean_absolute_difference_as_percent_of_the_mean_size": 22.8, "mean_absolute_difference_in_changes_between_members_as_percent_of_their_mean_size": 51.3}}}, {"quantity": "the largest rise on the whole way from the reactants to the products, any desorption included, in eV", "methods_and_checks": ["Plane-wave PAW DFT on slabs in the DFT code, with no zero-point terms. A learned potential proposed the structures, r²SCAN+rVV10 converged them, and any other method is a single point on those. This sort of step hasn't been checked against measurements. Where 17 of our saddles' energies from the gas were set against experiments, mostly for small molecules on silicon and metals, r²SCAN+rVV10 was off by 0.38 eV on average (70% of their mean size), and too low in 16. On the same structures the error was 0.30 eV (55%) in rev-vdW-DF2, 0.28 eV (51%) in RPBE. RPBE has no dispersion term, so can put a state that dispersion binds, as it does a large adsorbed molecule, far too high. The methods' agreement is therefore also counted without it."], "members": [{"member": "Cl", "r²SCAN+rVV10": 0.74, "HSE06-D3(BJ)": 0.76, "rev-vdW-DF2": 0.73, "RPBE": 0.8, "ωB97M-V": 0.76}, {"member": "NMe₂", "r²SCAN+rVV10": 1.5, "HSE06-D3(BJ)": 1.47, "rev-vdW-DF2": 1.5, "RPBE": 1.95, "ωB97M-V": 1.56}], "agreement": {"margin": 0.03, "all methods but RPBE": {"on_each_member's_sign": {"agree": 2, "disagree": 0}, "on_each_pair's_order": {"agree": 1, "disagree": 0}}, "all methods": {"on_each_member's_sign": {"agree": 2, "disagree": 0}, "on_each_pair's_order": {"agree": 1, "disagree": 0}}, "HSE06-D3(BJ) against r²SCAN+rVV10": {"on_each_member's_sign": {"agree": 2, "disagree": 0}, "on_each_pair's_order": {"agree": 1, "disagree": 0}, "mean_difference": -0.005, "mean_absolute_difference_as_percent_of_the_mean_size": 2.2, "mean_absolute_difference_in_changes_between_members_as_percent_of_their_mean_size": 6.6}, "rev-vdW-DF2 against r²SCAN+rVV10": {"on_each_member's_sign": {"agree": 2, "disagree": 0}, "on_each_pair's_order": {"agree": 1, "disagree": 0}, "mean_difference": -0.005, "mean_absolute_difference_as_percent_of_the_mean_size": 0.4, "mean_absolute_difference_in_changes_between_members_as_percent_of_their_mean_size": 1.3}, "ωB97M-V against r²SCAN+rVV10": {"on_each_member's_sign": {"agree": 2, "disagree": 0}, "on_each_pair's_order": {"agree": 1, "disagree": 0}, "mean_difference": 0.04, "mean_absolute_difference_as_percent_of_the_mean_size": 3.6, "mean_absolute_difference_in_changes_between_members_as_percent_of_their_mean_size": 5.3}, "RPBE against r²SCAN+rVV10": {"on_each_member's_sign": {"agree": 2, "disagree": 0}, "on_each_pair's_order": {"agree": 1, "disagree": 0}, "mean_difference": 0.255, "mean_absolute_difference_as_percent_of_the_mean_size": 22.8, "mean_absolute_difference_in_changes_between_members_as_percent_of_their_mean_size": 51.3}}}, {"quantity": "the reaction energy, in eV", "methods_and_checks": ["Plane-wave PAW DFT on slabs in the DFT code, with no zero-point terms. A learned potential proposed the structures, r²SCAN+rVV10 converged them, and any other method is a single point on those. This sort of step hasn't been checked against measurements. Where 17 of our saddles' energies from the gas were set against experiments, mostly for small molecules on silicon and metals, r²SCAN+rVV10 was off by 0.38 eV on average (70% of their mean size), and too low in 16. On the same structures the error was 0.30 eV (55%) in rev-vdW-DF2, 0.28 eV (51%) in RPBE. RPBE has no dispersion term, so can put a state that dispersion binds, as it does a large adsorbed molecule, far too high. The methods' agreement is therefore also counted without it."], "members": [{"member": "Cl", "r²SCAN+rVV10": 0.45, "HSE06-D3(BJ)": 0.37, "rev-vdW-DF2": 0.49, "RPBE": 0.62, "ωB97M-V": 0.46}, {"member": "NMe₂", "r²SCAN+rVV10": 1.26, "HSE06-D3(BJ)": 1.22, "rev-vdW-DF2": 1.28, "RPBE": 1.7, "ωB97M-V": 1.36}], "agreement": {"margin": 0.03, "all methods but RPBE": {"on_each_member's_sign": {"agree": 2, "disagree": 0}, "on_each_pair's_order": {"agree": 1, "disagree": 0}}, "all methods": {"on_each_member's_sign": {"agree": 2, "disagree": 0}, "on_each_pair's_order": {"agree": 1, "disagree": 0}}, "HSE06-D3(BJ) against r²SCAN+rVV10": {"on_each_member's_sign": {"agree": 2, "disagree": 0}, "on_each_pair's_order": {"agree": 1, "disagree": 0}, "mean_difference": -0.06, "mean_absolute_difference_as_percent_of_the_mean_size": 7.0, "mean_absolute_difference_in_changes_between_members_as_percent_of_their_mean_size": 4.9}, "rev-vdW-DF2 against r²SCAN+rVV10": {"on_each_member's_sign": {"agree": 2, "disagree": 0}, "on_each_pair's_order": {"agree": 1, "disagree": 0}, "mean_difference": 0.03, "mean_absolute_difference_as_percent_of_the_mean_size": 3.5, "mean_absolute_difference_in_changes_between_members_as_percent_of_their_mean_size": 2.5}, "ωB97M-V against r²SCAN+rVV10": {"on_each_member's_sign": {"agree": 2, "disagree": 0}, "on_each_pair's_order": {"agree": 1, "disagree": 0}, "mean_difference": 0.055, "mean_absolute_difference_as_percent_of_the_mean_size": 6.4, "mean_absolute_difference_in_changes_between_members_as_percent_of_their_mean_size": 11.1}, "RPBE against r²SCAN+rVV10": {"on_each_member's_sign": {"agree": 2, "disagree": 0}, "on_each_pair's_order": {"agree": 1, "disagree": 0}, "mean_difference": 0.305, "mean_absolute_difference_as_percent_of_the_mean_size": 35.7, "mean_absolute_difference_in_changes_between_members_as_percent_of_their_mean_size": 33.3}}}]}